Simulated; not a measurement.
{"formula": "In2GaF5", "space_group": "C2/c", "property": "band gap", "method": {"name": "HSE06, without phonons or spin–orbit coupling, but for the values that name the coupling", "program": "dft", "known_error": "In our tests on 31 oxides and halides of Zn, Cd, Ga, In, Ge, Sn or Sb, HSE06's gap was nearly always narrower than the measured one, by 0.55 eV on average."}, "notes": ["HSE06's band edges were sought on its k-mesh, at points where the ground state's bands lie at or near their edges, and where its own levels pointed to a narrower gap. So a place that symmetry doesn't fix is usually taken from those bands, and is only rough.", "Coordinates of k are in the reciprocal axes of the conventional cell."], "caution": "The crystal's structure or ground state is in some doubt; see the notes after the results.", "values": {"band_gap_eV": 2.91, "gap_type": "indirect", "valence_top_at": "near k = (1.1, 0, −0.31)", "conduction_bottom_at": "near k = (1, 0.33, 0)", "least_direct_gap_eV": 3.19, "least_direct_gap_at": "near k = (1.06, 0.34, −0.09)", "band_gap_with_spin_orbit_eV": 2.9}, "structure": {"cell": {"a": 17.785, "b": 4.967, "c": 7.229, "beta": 123.61}, "sites": [["In", "8f", 0.1591, 0.5361, 0.5122], ["Ga", "4a", 0, 0, 0], ["F", "4e", 0, 0.8447, 0.25], ["F", "8f", 0.062, 0.3107, 0.1622], ["F", "8f", 0.111, 0.1574, 0.6039]], "relaxed_in": "r²SCAN+rVV10", "starting_structure": "a calculated one from the Alexandria database"}, "ground_state": {"method": "r²SCAN+rVV10", "program": "dft", "energy_above_hull_meV_per_atom": 35, "band_gap_eV": 2.41, "magnetic_order": "none"}, "notes_on_the_results": {"notes": ["The gap with spin–orbit coupling is HSE06's, less the 0.01 eV that the coupling takes from the gap in r²SCAN on this structure.", "The remaining notes are on the crystal's structure and ground state.", "The crystal's relaxation moved far from the starting structure."]}, "run_times": {"this_property": ["HSE06 single point with band energies (16 atoms, 50 k-points, bands at 7 k-points): 32 s on 16 vCPUs (AMD EPYC).", "r²SCAN single point (16 atoms, 50 k-points): 10 s on 4 vCPUs (AMD EPYC).", "r²SCAN single point (16 atoms, 160 k-points): 9 s on 16 vCPUs (AMD EPYC).", "r²SCAN single point with band energies (16 atoms, 50 k-points, bands at 102 k-points): 12 s on 16 vCPUs (AMD EPYC).", "r²SCAN single point with band energies, 2 runs (16 atoms, 50 k-points): 13 s (bands at 17 k-points) and 16 s (bands at 31 k-points) on 4 vCPUs (AMD EPYC).", "r²SCAN+SOC single point with band energies (16 atoms, 50 k-points, with a search for the band edges over many further k-points): 15 s on 16 vCPUs (AMD EPYC).", "Together these used 21 vCPU-minutes.", "Of these, the runs added for a study of the band edges with spin–orbit coupling (methods run: r²SCAN, r²SCAN+SOC) used 12 vCPU-minutes.", "A calculation may also rest on runs that weren't added for it."]}}